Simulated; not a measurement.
{"formula": "CaSnSiO5", "space_group": "C2/c", "property": "Seebeck coefficient against doping and temperature", "of": {"carriers": "electrons"}, "method": {"name": "Boltzmann equation at a constant relaxation time, on HSE06's bands with spin–orbit coupling, as our own script fitted them to its levels and r²SCAN's", "program": "The DFT code and BoltzTraP2 26.3.1"}, "notes": ["BoltzTraP2 interpolated the bands from 264 k-points that symmetry leaves distinct, and misses further points near the edges by about 1 meV.", "Each mass is that of one parabolic band with as many electrons and the same conductivity or Seebeck coefficient.", "The values without an axis are for grains of all orientations side by side. In so low a symmetry the axes are the conductivity's principal ones, which are found anew at each doping and temperature.", "While one sign of carrier conducts, the coefficient depends on how the relaxation time changes with energy, and not on its length. The second set of values has scattering in proportion to the density of states, which in doped crystals missed measurements by more, nearly always falling short, and sometimes had the wrong sign.", "The highest power factor is sought among the dopings of 10¹⁷ to 10²¹ per cm³ that give the coefficient the carriers' own sign, and leave the Fermi level within 0.5 eV of the gap.", "Doping only moves the Fermi level in the static crystal's bands, which is crude at 10²¹ per cm³. Phonon drag and polarons are left out, and whether the crystal can be so doped or so heated isn't calculated.", "The remaining notes are on the crystal's structure and ground state.", "The gap in r²SCAN is typically 20 to 30% too narrow, by our tests."], "caution": "Some of these results are doubtful; see the notes after them.", "values": {"net_doping_per_cm3": [1e+18, 1e+19, 1e+20, 1e+21], "seebeck_coefficient_microvolt_per_K": {"300 K": [-385, -196, -60, null], "600 K": [-475, -280, -111, null], "900 K": [-529, -332, -151, null]}, "seebeck_coefficient_with_scattering_by_density_of_states_microvolt_per_K": {"300 K": [-335, -154, -37, null], "600 K": [-426, -233, -75, null], "900 K": [-478, -282, -108, null]}, "seebeck_coefficient_by_axis_microvolt_per_K": {"best conducting": {"300 K": [-385, -196, -61, null], "600 K": [-476, -281, -112, null], "900 K": [-530, -334, -153, null]}, "second": {"300 K": [-385, -196, -60, null], "600 K": [-475, -280, -111, null], "900 K": [-528, -332, -151, null]}, "third": {"300 K": [-385, -196, -60, null], "600 K": [-475, -280, -110, null], "900 K": [-528, -331, -150, null]}}, "conductivity_over_relaxation_time_1e18_per_ohm_m_s": {"300 K": [0.064, 0.64, 6.1, null], "600 K": [0.062, 0.62, 6.0, null], "900 K": [0.06, 0.6, 5.8, null]}, "conductivity_over_relaxation_time_by_axis_1e18_per_ohm_m_s": {"best conducting": {"300 K": [0.07, 0.69, 6.6, null], "600 K": [0.068, 0.68, 6.5, null], "900 K": [0.066, 0.66, 6.4, null]}, "second": {"300 K": [0.063, 0.62, 5.9, null], "600 K": [0.061, 0.6, 5.8, null], "900 K": [0.059, 0.58, 5.6, null]}, "third": {"300 K": [0.061, 0.6, 5.7, null], "600 K": [0.059, 0.59, 5.6, null], "900 K": [0.057, 0.56, 5.4, null]}}, "fermi_level_above_the_conduction_band_bottom_eV": {"300 K": [-0.05, 0.02, 0.17, null], "600 K": [-0.15, -0.03, 0.16, null], "900 K": [-0.28, -0.1, 0.14, null]}, "conductivity_mass_in_electron_masses": {"300 K": [0.44, 0.44, 0.46, null], "600 K": [0.45, 0.45, 0.47, null], "900 K": [0.47, 0.47, 0.48, null]}, "seebeck_mass_in_electron_masses": {"300 K": [0.43, 0.43, 0.44, null], "600 K": [0.43, 0.43, 0.44, null], "900 K": [0.44, 0.44, 0.44, null]}, "highest_power_factor_over_relaxation_time_1e10_W_per_m_K2_s": {"300 K": 2.7, "600 K": 7.5, "900 K": 13}, "doping_at_that_power_factor_per_cm3": {"300 K": 3e+19, "600 K": 7e+19, "900 K": 1e+20}, "seebeck_coefficient_at_that_power_factor_microvolt_per_K": {"300 K": -131, "600 K": -135, "900 K": -138}, "gap_of_these_bands_eV": 5.33}, "structure": {"cell": {"a": 6.696, "b": 8.902, "c": 7.172, "beta": 113.5}, "sites": [["Ca", "4e", 0, 0.3369, 0.25], ["Sn", "4a", 0, 0, 0], ["Si", "4e", 0, 0.6813, 0.25], ["O", "4e", 0, 0.0876, 0.25], ["O", "8f", 0.1093, 0.2131, 0.628], ["O", "8f", 0.1752, 0.4334, 0.9123]], "relaxed_in": "r²SCAN", "starting_structure": "a measured one from the Crystallography Open Database"}, "ground_state": {"method": "r²SCAN", "program": "dft", "energy_above_hull_meV_per_atom": 0, "magnetic_order": "none"}, "notes_on_the_results": {"notes": ["The bands are r²SCAN's, corrected by a fit to HSE06's own levels at 40 k-points. Near the edges the fit misses a point that is left out of it by about 4 meV, on average.", "The bands have a gap of 5.33 eV, against a gap of 4.26 eV in r²SCAN with spin–orbit coupling.", "Within 0.3 eV of their bottom, the conduction bands have minima at Γ (one valley).", "A null Seebeck coefficient at one doping is where the Fermi level would lie over 0.5 eV beyond the gap, which wasn't calculated."], "on_the_method": {"known_error": "In our only tests with gaps over 1 eV in r²SCAN, on three oxides and TiCoSb, whose gaps reach 2.2 eV, it fell short of all 14 measured coefficients, typically by a third."}}, "run_times": {"this_property": ["r²SCAN+SOC single point with band energies, 6 runs (16 atoms, 48 k-points): from 9 s (bands at 6 k-points) to 35 s (bands at 93 k-points) on 16 vCPUs (AMD EPYC), summing to 2.3 min.", "Gaussian-process model of a hybrid's correction to the bands, 3 runs: 2 to 3 s each on 4 vCPUs (Intel Xeon), summing to 7 s.", "HSE06+SOC single point with band energies, 2 runs (16 atoms, 3×3×3 k-mesh, light settings): 1.7 min (bands at 12 k-points) and 2.0 min (bands at 18 k-points) on 16 vCPUs (AMD EPYC).", "BoltzTraP2, band interpolation and Boltzmann transport (16 atoms, 12 bands, 264 irreducible k-points): 6 s on 4 vCPUs (Intel Xeon).", "BoltzTraP2, band interpolation and search for valleys (16 atoms, 12 bands, 264 irreducible k-points): 3 s on 4 vCPUs (Intel Xeon).", "Together these used 99 vCPU-minutes."]}}